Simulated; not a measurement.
{"property": "how strain changes a point defect's energies", "host": "orthorhombic NiSi", "formula": "NiSi", "defect": "Mn on a site of Ni", "symbol": "Mn_Ni", "method": "Plane-wave PAW DFT, in a supercell of 96 sites with 4×4×4 k-points, Methfessel–Paxton smearing of 0.2 eV and the defect's own symmetry, at 0 K and without vibrations, dispersion or spin–orbit coupling. It started on that site and was rattled and relaxed, and no other site was searched. PBEsol relaxed the atoms to 0.005 eV/Å without strain, and to 0.01 at each strain of the series. r²SCAN and RPBE each moved the atoms again, without strain. Each method has its own lattice and elastic constants, and its cutoff's middle is 390 eV in PBEsol, 570 eV in r²SCAN and 390 eV in RPBE. Each relaxed cell was searched for lower electronic states of that symmetry. A strained one starts from the unstrained structure and magnetic order, so another form may come lower under strain. Dipoles come from the stress less the perfect supercell's, averaged over the defect's own symmetry.", "known_error": "On about 4×4×4 k-points the main method (PBEsol, or RPBE in Fe, Co and Ni) missed 63 measured volumes of solutes and vacancies in elemental metals by just over 25% of their mean size on average, with every clear sign right, which narrowly fails a mark that was set beforehand. It was worst in iron and for both vacancies that were checked, whose contractions came out about twice the measured ones. No compound was checked. The series' departures from straight lines depend on the k-mesh, and are unsure.", "definitions": "Strain and stress are positive in tension. The conventional cell's a lies along x and its b in the plane of x and y, and tensors are listed as xx, yy, zz, yz, xz and xy. The elastic dipole is minus the formation energy's slope in the strain, with the atoms' chemical potentials fixed. The relaxation volume is that energy's slope in the pressure, where 1 Å³ is 6.24 meV/GPa. It's the crystal's change of volume at a fixed number of sites. An atom's listed neighbours are only its nearest, and may leave out bonds that are over about a tenth longer. Under biaxial strain the crystal is a film on the named plane with a free face, and under uniaxial stress a bar along the named direction with free sides, both by linear elasticity.", "notes": ["In this host the slopes under biaxial strain or uniaxial stress depend on the k-mesh, and are rough. In four repeats on a finer k-mesh in this host, a slope under biaxial strain or uniaxial stress moved by 12 to 43% of its record's largest.", "At a biaxial strain of -2% in PBEsol, the defect may have changed its form, as its spin moved."], "host_crystal": {"space_group": "Pnma", "a_b_c_Å": {"PBEsol": [5.099, 3.359, 5.511], "r²SCAN": [5.111, 3.345, 5.568], "RPBE": [5.213, 3.378, 5.667]}, "volume_per_atom_Å3": {"PBEsol": 11.8, "r²SCAN": 11.9, "RPBE": 12.48}, "bulk_modulus_GPa": {"PBEsol": 182, "r²SCAN": 179, "RPBE": 156}, "elastic_constants_in_PBEsol_GPa": {"C11": 294, "C12": 178, "C13": 100, "C22": 244, "C23": 165, "C33": 246, "C44": 119, "C55": 142, "C66": 141}}, "structure_in_PBEsol": {"point_group_within_0.04_Å": "m", "in_words": "One Mn has 6 Si at 2.24 to 2.34 Å, and lies on a site of Ni, which in the perfect crystal has 6 neighbours at a mean 2.33 Å. The largest moments, in μB, are 0.67 on Mn.", "nearest_atoms_Å": ["Mn 0.00 0.00 0.00", "Si -1.68 0.00 -1.48", "Si -0.97 -1.64 1.28", "Si -0.97 1.64 1.28", "Si 0.81 0.00 2.18", "Si 1.56 1.67 -0.52", "Si 1.56 -1.67 -0.52"]}, "change_in_the_cell's_moment_μB": {"PBEsol": 0.7, "r²SCAN": 1.3, "RPBE": 1.0}, "guest's_moment_μB": {"PBEsol": 0.7, "r²SCAN": 1.5, "RPBE": 1.0}, "Bader_charges_and_volumes_in_PBEsol": "Mn -0.16 e and 11.4 Å³; the perfect host's Ni -0.57 e and 12.2 Å³; the perfect host's Si +0.57 e and 11.4 Å³", "elastic_dipole_eV": {"PBEsol": [0.2, -1.4, 3.1, 0.0, 0.6, 0.0], "r²SCAN": [1.2, -0.3, 3.8, 0.0, 0.6, 0.0], "RPBE": [0.3, -1.5, 3.1, 0.0, 0.5, 0.0]}, "relaxation_volume_Å3": {"PBEsol": 1.2, "r²SCAN": 1.8, "RPBE": 1.2}, "slopes_of_the_formation_energy": {"meV_per_%_of_biaxial_strain": {"(0 0 1)": {"PBEsol": 45, "r²SCAN": 28, "RPBE": 42}}, "meV_per_%_of_strain_under_uniaxial_stress": {"[1 0 0]": {"PBEsol": -18, "r²SCAN": -17, "RPBE": -20}}}, "agreement_of_the_methods": "Each of the defect's volumes and slopes has 3 methods. Of the 3 that aren't close to zero, they agree on every sign, and their range is a median 37% of the largest size.", "series_in_PBEsol": {"hydrostatic_pressure": {"volume_change_%": [-1.5, 0.0, 1.5], "pressure_GPa": [2.82, 0.0, -2.63], "defect": {"change_in_formation_energy_meV": [21, 0, -21], "mean_distance_from_Mn_to_its_6_nearest_Si_Å": [2.297, 2.307, 2.317]}}, "biaxial_strain_on_(0 0 1)": {"strain_%": [-2.0, -1.0, 0.0, 1.0, 2.0], "stress_GPa": [-6.68, -3.2, 0.0, 2.91, 5.59], "volume_change_per_unit_strain": 0.92, "defect": {"change_in_formation_energy_meV": [-127, -56, 0, 35, 59], "mean_distance_from_Mn_to_its_6_nearest_Si_Å": [2.281, 2.293, 2.307, 2.319, 2.329]}}, "uniaxial_stress_along_[1 0 0]": {"strain_%": [-1.0, 0.0, 1.0], "stress_GPa": [-1.74, 0.0, 1.46], "volume_change_per_unit_strain": 0.32, "defect": {"change_in_formation_energy_meV": [18, 0, -19], "mean_distance_from_Mn_to_its_6_nearest_Si_Å": [2.305, 2.307, 2.309]}}}, "run_times": ["PBEsol relaxation, in the DFT code (96 atoms): 29 s on 32 vCPUs (AMD EPYC).", "PBEsol relaxation and search for lower states of the perfect supercell, in the DFT code (96 atoms): 40 s on 32 vCPUs (AMD EPYC).", "PBEsol relaxation and search for lower states, in the DFT code (96 atoms): 221 s on 32 vCPUs (AMD EPYC).", "PBEsol relaxations and searches for lower states under strain of the perfect supercell, in the DFT code, 3 runs (96 atoms): 86 to 167 s each on 32 vCPUs (AMD EPYC).", "PBEsol relaxations and searches for lower states under strain, in the DFT code, 3 runs (96 atoms): 430 to 1,132 s each on 32 vCPUs (AMD EPYC).", "r²SCAN relaxation and search for lower states of the perfect supercell, in the DFT code (96 atoms): 93 s on 32 vCPUs (AMD EPYC).", "r²SCAN relaxation and search for lower states, in the DFT code (96 atoms): 415 s on 32 vCPUs (AMD EPYC).", "RPBE relaxation and search for lower states of the perfect supercell, in the DFT code (96 atoms): 44 s on 32 vCPUs (AMD EPYC).", "RPBE relaxation and search for lower states, in the DFT code (96 atoms): 216 s on 32 vCPUs (AMD EPYC)."]}